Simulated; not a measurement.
{"formula": "AuIr2Te4", "space_group": "Fd-3m", "property": "band gap", "method": {"name": "HSE06, without phonons or spin–orbit coupling, but for the values that name the coupling", "program": "dft", "known_error": "In our tests HSE06 closed several narrow gaps, of up to 0.3 eV, and an optical one of 0.75 eV. A zero can also be false where the real crystal has a lower symmetry."}, "notes": ["The calculation keeps the crystal's symmetry, so it could miss a gap that needs orbitals or charges to order, or atoms to pair."], "structure": {"origin_choice": 2, "cell": {"a": 11.195}, "sites": [["Au", "8a", 0.125, 0.125, 0.125], ["Ir", "16d", 0.5, 0.5, 0.5], ["Te", "32e", 0.264, 0.264, 0.264]], "relaxed_in": "r²SCAN+rVV10", "starting_structure": "a guess, made by putting other elements into another crystal's structure, and relaxing or resizing it with learned potentials"}, "values": {"band_gap_eV": 0.0, "band_gap_with_spin_orbit_eV": 0.0}, "ground_state": {"method": "r²SCAN+rVV10", "program": "dft", "energy_above_hull_meV_per_atom": 29, "band_gap_eV": 0.0, "band_gap_with_spin_orbit_eV": 0.0, "magnetic_order": "none"}, "notes_on_the_results": {"notes": ["When HSE06 is made self-consistent with spin–orbit coupling, there is still no gap.", "The remaining notes are on the crystal's structure and ground state.", "Spin–orbit coupling takes the ground state's density of states at the Fermi level from 0.48 to 0.34 per eV per atom."]}, "run_times": {"this_property": ["HSE06 single point with band energies (14 atoms, 4×4×4 k-mesh, bands at 3 k-points): 56 s on 16 vCPUs (AMD EPYC).", "HSE06 single point (14 atoms, 4×4×4 k-mesh): 31 s on 16 vCPUs (AMD EPYC).", "r²SCAN+SOC single point with band energies (14 atoms, 5×5×5 k-mesh, with a search for the band edges over many further k-points): 21 s on 16 vCPUs (AMD EPYC).", "HSE06+SOC single point (14 atoms, 4×4×4 k-mesh): 2.9 min on 32 vCPUs (AMD EPYC).", "r²SCAN single point, 2 runs (14 atoms): 7 s (3×3×3 k-mesh) and 19 s (7×7×7 k-mesh) on 4 vCPUs (AMD EPYC).", "r²SCAN single point with band energies (14 atoms, 5×5×5 k-mesh, bands at 47 k-points): 13 s on 16 vCPUs (AMD EPYC).", "Together these used 2.1 vCPU-hours."]}}